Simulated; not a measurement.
{"formula": "Sc4NiSi8", "space_group": "Pmm2", "property": "electric field gradients and quadrupole couplings", "method": {"name": "r²SCAN", "program": "our DFT code", "known_error": "In our tests on 74 crystals, 83 quadrupole couplings of various elements lay typically 10% from the measured ones, and within 25% four times in five, though small ones can be far off."}, "notes": ["The gradients are for atoms at rest. Vzz is the tensor's principal value of largest size. A coupling is the size of eQVzz/h, for the isotope's tabulated quadrupole moment Q (Stone, IAEA, INDC(NDS)-0833, 2021). A site's number counts its element's sites in the structure's order.", "The gradient at Ni is less sure than the known error says. In our repeats of gradients over 0.3 × 10²¹ V/m² that passed our other checks, our DFT code's and VASP's sizes differed by over a quarter at 17 of 48 sites of Ni and 12 of 44 of Ir, against 4% of all others."], "caution": "Some of these results are doubtful; see the notes after them.", "values": {"sites": {"Sc1": {"Vzz_1e21_V_per_m2": 1.15, "asymmetry": 0.6, "Vzz_axis": "along c", "isotope": "45Sc", "quadrupole_coupling_size_MHz": 6.14, "highest_NQR_line_MHz": 1.27}, "Sc2": {"Vzz_1e21_V_per_m2": 0.48, "asymmetry": 0.5, "Vzz_axis": "along b", "isotope": "45Sc", "quadrupole_coupling_size_MHz": 2.57, "highest_NQR_line_MHz": 0.536}, "Sc3": {"Vzz_1e21_V_per_m2": -0.36, "asymmetry": 0.57, "Vzz_axis": "along a", "isotope": "45Sc", "quadrupole_coupling_size_MHz": 1.9, "highest_NQR_line_MHz": 0.393}, "Sc4": {"Vzz_1e21_V_per_m2": 1.18, "asymmetry": 0.2, "Vzz_axis": "along c", "isotope": "45Sc", "quadrupole_coupling_size_MHz": 6.29, "highest_NQR_line_MHz": 1.34}, "Ni": {"Vzz_1e21_V_per_m2": -0.81, "asymmetry": 0.83, "isotope": "61Ni", "quadrupole_coupling_size_MHz": 3.16, "highest_NQR_line_MHz": 1.75}, "Si1": {"Vzz_1e21_V_per_m2": -3.59, "asymmetry": 0.03}, "Si2": {"Vzz_1e21_V_per_m2": 0.89, "asymmetry": 0.3}, "Si3": {"Vzz_1e21_V_per_m2": 3.63, "asymmetry": 0.62}, "Si4": {"Vzz_1e21_V_per_m2": 4.83, "asymmetry": 0.64}, "Si5": {"Vzz_1e21_V_per_m2": 2.33, "asymmetry": 0.91}, "Si6": {"Vzz_1e21_V_per_m2": 5.56, "asymmetry": 0.44}, "Si7": {"Vzz_1e21_V_per_m2": 3.23, "asymmetry": 0.69}, "Si8": {"Vzz_1e21_V_per_m2": -4.12, "asymmetry": 0.02}}}, "structure": {"cell": {"a": 3.717, "b": 3.776, "c": 15.037}, "sites": [["Sc", "1a", 0, 0, 0], ["Sc", "1b", 0, 0.5, 0.4897], ["Sc", "1c", 0.5, 0, 0.2033], ["Sc", "1d", 0.5, 0.5, 0.7008], ["Ni", "1a", 0, 0, 0.7816], ["Si", "1a", 0, 0, 0.3473], ["Si", "1a", 0, 0, 0.6353], ["Si", "1b", 0, 0.5, 0.1534], ["Si", "1b", 0, 0.5, 0.8615], ["Si", "1c", 0.5, 0, 0.5399], ["Si", "1c", 0.5, 0, 0.8626], ["Si", "1d", 0.5, 0.5, 0.0557], ["Si", "1d", 0.5, 0.5, 0.345]], "relaxed_in": "r²SCAN", "starting_structure": "a calculated one from the Alexandria database"}, "ground_state": {"method": "r²SCAN", "program": "our DFT code", "energy_above_hull_meV_per_atom": 69, "magnetic_order": "none"}, "notes_on_the_results": {"notes": ["At Ni, Si1, Si2, Si3, Si4, Si5, Si6, Si7 and Si8, a coarser mesh of k-points may change the gradient by up to a quarter, or by 0.04 × 10²¹ V/m² where it is small.", "Where the asymmetry is near 1, Vzz's sign and axis say little."]}, "run_times": {"this_property": ["Our DFT code, r²SCAN single point with electric field gradients, 2 runs (13 atoms): 14 s (462 k-points) and 24 s (864 k-points) on 16 vCPUs (AMD EPYC)."]}}